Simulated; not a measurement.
{"formula": "Hf4IrAg", "space_group": "P4/mmm", "property": "Mössbauer parameters", "of": {"nucleus": "193Ir"}, "method": {"name": "r²SCAN", "program": "dft", "known_error": "These runs use's own PAW data, which differ from the ground state's."}, "notes": ["Spin–orbit coupling is left out, which can move the gradients at and beside Hf and Ir. In our tests it moved some heavy elements' by next to nothing, and Bi's in Bi₂Se₃ by over half."], "values": {"sites": {"Ir": {"isomer_shift_mm_per_s": 1.35, "quadrupole_splitting_mm_per_s": -1.82, "Vzz_1e21_V_per_m2": -11.8, "asymmetry": 0, "Vzz_axis": "along c"}}}, "structure": {"cell": {"a": 3.232, "c": 11.274}, "sites": [["Hf", "2g", 0, 0, 0.3277], ["Hf", "2h", 0.5, 0.5, 0.1479], ["Ir", "1a", 0, 0, 0], ["Ag", "1d", 0.5, 0.5, 0.5]], "relaxed_in": "r²SCAN", "starting_structure": "a calculated one, made by putting other elements into a structure from the Materials Project or the Crystallography Open Database and relaxing it with the learned potential PET-OMat"}, "ground_state": {"method": "r²SCAN", "program": "dft", "energy_above_hull_meV_per_atom": 53, "magnetic_order": "none"}, "notes_on_the_results": {"notes": ["The parameters are for atoms at rest. Velocities are for the γ ray of 73 keV. The splitting has the sign of eQVzz, for the ground level's tabulated quadrupole moment Q of +751 mb (Stone, IAEA, INDC(NDS)-0833, 2021).", "By Löwdin's projections in the DFT code, Ir's d orbitals hold 8.01 electrons, and dxy + dx²−y² − (dxz + dyz)/2 − dz² is +0.10, with z along the axis of Vzz. These counts move charge from anions to cations, so they compare only between sites with like neighbours, and to about 0.03 electron. A positive imbalance makes Vzz more positive, but uneven p orbitals, which aren't counted, often outweigh it.", "The isomer shift is against Ir metal, from the density at the nucleus by a straight line that is fitted to the measured shifts of 7 sites. So few sites make the known error itself unsure, and five of them are complex ions, which we calculated in salts of our own choice."]}, "run_times": {"this_property": ["r²SCAN single point with electric field gradients (6 atoms, 3,240 k-points): 1.8 min on 4 vCPUs (Intel Xeon).", "r²SCAN single point with electric field gradients on a coarser k-mesh as a check (6 atoms, 1,568 k-points): 84 s on 4 vCPUs (Intel Xeon).", "r²SCAN single point (6 atoms, 726 k-points): 25 s on 4 vCPUs (AMD EPYC).", "Together these used 14 vCPU-minutes."]}}